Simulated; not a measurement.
{"material": "amorphous TiO₂", "defect": "Lu in place of Ti", "method": "These results are calculated by density functional theory, in the hybrid HSE06 unless a key names another functional. The film is modelled by 6 periodic cells, with no surface, which were chosen from 8 for a low energy and a wide gap. First the learned potential PET-MAD-S 1.6 quenched them from the melt at about 50 K/ps, with springs to keep hot anions from pairing. r²SCAN then aged each by keeping whichever of over 100 local disturbances lowered it, and r²SCAN+rVV10 relaxed it to zero stress. Plain r²SCAN then relaxed its atoms once more. Each site is a random Ti atom of a cell. The film only relaxes about the defect, and isn't melted or annealed with it, so an impurity that was there during growth may be bonded otherwise. Our plane-wave PAW DFT code relaxed each charge at fixed volume and spin, first in r²SCAN (500 eV) from distorted starts and from the neighbouring charges' structures, and then in HSE06 (450 eV) from the best of those, at Γ. Spin–orbit coupling and zero-point motion are left out. Charged cells have Kumagai and Oba's correction, and vertical levels that of Gake et al., both in our own code, with the film's dielectric constants from perturbation theory in r²SCAN, at Γ in one to three of its cells.", "known_error": "In our tests, mostly on vacancies, H and main-group guests in oxides and nitrides, a site's thermodynamic level in HSE06 moved by 0.05 eV in VASP at the same structures (root mean square), by 0.2 in a cell four times as large, and by 0.2 with 60% more starts, which moved a mean of six sites by 0.1. Most hardly moved, and a few by 1 eV or more. Those starts moved HSE06's vertical levels by 0.4 eV, and formation energies in both HSE06 and r²SCAN by 0.2, apart from two sites in Si₃N₄. Where we compared them, HSE06's gaps of such cells lay from about 1.5 eV under measured ones (SiO₂ and AlN) to about 1 over (Nb₂O₅), so whether a level near an edge is in a real film's gap isn't settled.", "check_against_measurements": "In HSE06, eleven vertical levels in amorphous oxides were 0.9 eV from measured absorption, photoemission and detrapping energies (root mean square), which misses our bar of 0.6, though an absorption also has the attraction that these leave out. The error in a change was 1.2 eV, against 2.1 for predicting none. HSE06's thermodynamic levels in two silicate glasses failed against redox potentials in melts: under 80% of pairs were in order, and changes were worse than predicting none. A melt compensates each charge and these cells don't, and the errors follow the defect's charge, by about 1 eV for each unit.", "definitions": "A level is the Fermi level at which two relaxed charges are equal in energy, whatever barrier lies between them. A vertical level keeps the atoms of its first charge, and has no attraction between electron and hole. Each method's edges are its own highest filled and lowest empty levels of the same cell with nothing added. They can be tail states, and they and the film's own traps can lie on the miscoordinated atoms that a fast quench leaves. U is the level at which a charge gains an electron less that at which it loses one. It is given only at sites where every carrier is on or beside the defect, and the spin on the Lu changes in both steps with no bond between anions made or broken, so its mean needn't be the difference of the mean levels. A carrier counts as spread if under about half of it lies in a sphere of 15 atoms' volume. So small a cell can't hold a shallow, hydrogen-like state. A state with no unpaired electron is spin-restricted. Each method has its own state of each charge, which is the lowest that it found, except that one with a spread carrier has to be 0.7 eV lower to count, and one with a carrier trapped elsewhere 0.5 eV. Charges that weren't tried can be lower, as the film itself can trap further carriers. A bond is any contact within 0.45 Å of the covalent radii's sum that no third atom bridges at over 80°. Formation energies have the Fermi level at the method's own valence edge, and exchange atoms with hcp Lu and ω-Ti. They leave out what the glass itself gained, where undoing the defect shows a gain. If the Lu held all the change, its formal valence would be the charge plus 4. An atom's spin or share is that in its Voronoi cell.", "charges_tried": ["0", "−1"], "site": "4 of 6", "place_angstrom": [7.01, 7.44, 2.92], "bonds_of_the_Ti_that_was_there_in_r2scan": "O at 1.84, O at 1.90, O at 1.92, O at 1.99, O at 2.02, O at 2.19 Å", "the_host_cells_atoms_by_number_of_bonds_in_r2scan": {"O": {"2": 16, "3": 46, "4": 10}, "Ti": {"4": 2, "5": 7, "6": 22, "7": 5}}, "structure_before_relaxing_made_from_the_r2scan_host": {"lattice_angstrom": [[10.589, 0.21, 0.247], [0.209, 10.843, 0.093], [0.248, 0.098, 10.787]], "positions_angstrom": {"O1": [4.36, 4.48, 0.69], "O2": [4.4, 3.55, 3.91], "O3": [6.6, 5.68, 9.8], "O4": [8.26, 1.69, 6.59], "O5": [0.23, 1.23, 9.55], "O6": [7.53, 3.65, 0.26], "O7": [5.27, 7.75, 9.95], "O8": [6.3, 8.4, 4.4], "O9": [2.71, 1.0, 9.96], "O10": [9.65, 1.86, 1.42], "O11": [5.15, 6.38, 3.42], "O12": [9.17, 4.1, 5.79], "O13": [9.73, 1.47, 4.36], "O14": [2.16, 7.64, 7.29], "O15": [6.7, 1.44, 4.33], "O16": [5.92, 8.26, 1.43], "O17": [1.65, 4.91, 0.65], "O18": [1.21, 3.0, 5.16], "O19": [9.97, 8.36, 7.82], "O20": [5.02, 11.01, 8.32], "O21": [1.53, 2.36, 2.55], "O22": [9.52, 4.67, 0.93], "O23": [6.15, 6.33, 6.13], "O24": [5.36, 10.74, 5.59], "O25": [3.48, 8.51, 4.7], "O26": [8.58, 3.46, 3.26], "O27": [1.55, 10.95, 1.4], "O28": [8.72, 2.81, 9.04], "O29": [8.7, 8.13, 2.75], "O30": [2.65, 4.91, 3.05], "O31": [4.94, 8.17, 7.07], "O32": [1.84, 6.01, 9.26], "O33": [10.25, 10.26, 3.14], "O34": [4.23, 5.68, 8.46], "O35": [10.91, 2.48, 7.53], "O36": [5.1, 2.55, 6.89], "O37": [10.17, 9.68, 0.49], "O38": [9.34, 7.13, 9.93], "O39": [0.26, 6.91, 0.8], "O40": [6.67, 3.71, 5.25], "O41": [6.74, 1.2, 0.63], "O42": [2.88, 9.31, 10.65], "O43": [2.73, 1.71, 7.47], "O44": [11.11, 8.79, 5.41], "O45": [5.82, 2.89, 9.52], "O46": [7.45, 5.16, 7.65], "O47": [3.3, 1.69, 4.91], "O48": [8.9, 10.67, 8.82], "O49": [8.42, 9.99, 5.31], "O50": [7.3, 6.3, 1.31], "O51": [4.2, 1.84, 1.37], "O52": [4.95, 10.31, 0.23], "O53": [2.67, 10.22, 6.71], "O54": [0.58, 3.67, 9.79], "O55": [10.02, 5.3, 8.28], "O56": [1.89, 4.13, 7.5], "O57": [6.98, 10.3, 2.7], "O58": [10.8, 6.26, 3.55], "O59": [3.26, 3.32, 9.47], "O60": [7.68, 5.84, 3.73], "O61": [0.97, 5.72, 5.89], "O62": [1.43, 8.18, 2.59], "O63": [10.82, 11.07, 6.74], "O64": [1.62, 10.93, 4.31], "O65": [6.15, 3.85, 2.23], "O66": [8.93, 6.74, 6.02], "O67": [0.88, 9.55, 8.85], "O68": [3.35, 6.85, 1.35], "O69": [7.35, 7.69, 8.48], "O70": [3.64, 5.91, 5.79], "O71": [7.95, 9.17, 10.67], "O72": [3.68, 9.83, 2.31], "Ti73": [6.67, 10.25, 0.93], "Ti74": [4.72, 7.19, 5.14], "Ti75": [4.5, 4.93, 2.55], "Ti76": [3.33, 4.97, 10.17], "Ti77": [9.33, 1.34, 7.91], "Ti78": [10.54, 7.0, 5.12], "Ti79": [0.19, 1.1, 2.45], "Ti80": [3.29, 0.39, 0.86], "Ti81": [7.06, 7.41, 10.6], "Ti82": [7.59, 5.26, 5.56], "Ti83": [10.26, 8.7, 2.05], "Ti84": [9.67, 3.01, 10.75], "Ti85": [5.87, 6.61, 8.03], "Ti86": [2.47, 3.14, 3.86], "Ti87": [4.48, 9.92, 6.96], "Ti88": [1.69, 1.22, 5.97], "Ti89": [2.62, 5.83, 7.33], "Ti90": [1.63, 6.22, 1.99], "Ti91": [8.24, 2.57, 4.84], "Ti92": [4.11, 8.37, 0.59], "Ti93": [1.15, 9.03, 7.07], "Ti94": [7.24, 4.03, 9.18], "Ti95": [2.43, 9.41, 3.56], "Ti96": [5.74, 2.72, 0.76], "Ti97": [8.95, 6.79, 8.0], "Ti98": [1.48, 10.5, 10.35], "Ti99": [6.82, 10.24, 4.49], "Ti100": [10.8, 4.31, 6.84], "Ti101": [9.6, 9.2, 9.55], "Ti102": [10.9, 5.87, 10.48], "Ti103": [1.59, 2.42, 8.87], "Ti104": [5.2, 2.29, 5.07], "Ti105": [4.44, 1.93, 8.4], "Ti106": [10.11, 10.49, 5.02], "Ti107": [7.96, 4.62, 2.05], "Lu108": [7.01, 7.44, 2.92]}}, "gap_in_hse06_ev": 4.23, "gap_in_r2scan_ev": 2.96, "levels": [{"charges": "0/−1", "above_valence_edge_in_hse06_ev": 1.35, "below_conduction_edge_in_hse06_ev": 2.89, "above_valence_edge_in_r2scan_ev": 0.16, "notes_on_hse06": ["Here a carrier lies mainly on the film's atoms beyond the defect's first neighbours at charge 0, in a trap that the film has anyway or that the defect made."]}], "states_in_hse06": [{"charge": "0", "unpaired_electrons": 1, "carriers": "some trapped elsewhere in the film", "lowest_of_the_charges_tried_at_fermi_levels": "below 1.35 eV", "formation_energy_in_r2scan_ev": 0.99, "bonds_of_the_added_Lu": "O at 2.16, O at 2.19, O at 2.20, O at 2.21, O at 2.28, O at 2.32, O at 2.35 Å", "atoms_with_most_spin": [{"atom": "O58", "spin": 0.82, "from_the_added_atom_angstrom": 4.1, "bonds": "Ti at 1.93, Ti at 2.04 Å"}, {"atom": "O61", "spin": 0.15, "from_the_added_atom_angstrom": 5.3, "bonds": "Ti at 1.83, Ti at 1.85 Å"}], "other_minima": [{"uncorrected_energy_over_this_in_hse06_ev": 0.11, "unpaired_electrons": 1}, {"uncorrected_energy_over_this_in_hse06_ev": 0.61, "unpaired_electrons": 1, "carriers": "on or beside the defect"}, {"uncorrected_energy_over_this_in_hse06_ev": 0.7, "unpaired_electrons": 1, "carriers": "on or beside the defect"}], "unpaired_electrons_tried_in_either_method": [1], "starts": {"HSE06": 5, "r²SCAN": 9}, "largest_force_ev_per_angstrom": 0.047, "relaxed_positions_of_atoms_that_moved_over_0.15_angstrom": {"O7": [5.28, 7.77, 9.71], "O8": [6.16, 8.57, 4.7], "O14": [1.97, 7.56, 7.25], "O16": [5.82, 8.15, 1.22], "O24": [5.36, 10.91, 5.67], "O29": [9.27, 7.96, 3.23], "O38": [9.52, 7.07, 9.87], "O41": [6.73, 1.12, 0.77], "O48": [8.96, 10.77, 8.92], "O50": [7.54, 6.35, 1.24], "O54": [0.48, 3.79, 9.65], "O55": [10.03, 5.37, 7.96], "O56": [1.86, 4.28, 7.33], "O57": [7.08, 9.92, 2.7], "O58": [10.84, 6.0, 3.43], "O60": [7.74, 5.68, 3.78], "O61": [0.71, 5.72, 5.39], "O66": [8.81, 6.83, 5.97], "O68": [3.28, 6.83, 0.99], "O72": [3.68, 10.08, 2.48], "Ti75": [4.62, 4.85, 2.67], "Ti78": [10.2, 7.16, 4.84], "Ti83": [10.47, 8.73, 2.11], "Ti89": [2.7, 5.86, 7.46], "Ti90": [1.8, 6.17, 1.91], "Ti92": [4.15, 8.34, 0.28], "Ti100": [10.8, 4.42, 6.58], "Lu108": [7.03, 7.59, 2.98]}}, {"charge": "−1", "unpaired_electrons": 0, "lowest_of_the_charges_tried_at_fermi_levels": "above 1.35 eV", "formation_energy_in_r2scan_ev": 1.15, "correction_included_in_hse06_ev": -0.16, "bonds_of_the_added_Lu": "O at 2.16, O at 2.17, O at 2.21, O at 2.23, O at 2.28, O at 2.34, O at 2.34 Å", "unpaired_electrons_tried_in_either_method": [0], "starts": {"HSE06": 2, "r²SCAN": 8}, "largest_force_ev_per_angstrom": 0.009, "relaxed_positions_of_atoms_that_moved_over_0.15_angstrom": {"O7": [5.32, 7.69, 9.69], "O8": [6.14, 8.55, 4.65], "O16": [5.83, 8.12, 1.19], "O26": [8.56, 3.31, 3.19], "O29": [9.27, 7.96, 3.32], "O38": [9.66, 7.12, 9.84], "O39": [0.27, 6.86, 0.99], "O40": [6.62, 3.57, 5.2], "O41": [6.75, 1.05, 0.76], "O46": [6.97, 4.77, 7.56], "O50": [7.51, 6.3, 1.2], "O54": [0.47, 3.77, 9.72], "O55": [9.59, 5.11, 8.11], "O56": [1.75, 4.21, 7.49], "O57": [7.12, 9.87, 2.67], "O58": [11.11, 6.13, 3.72], "O60": [7.7, 5.62, 3.74], "O61": [0.64, 5.93, 6.11], "O66": [8.78, 6.72, 5.97], "O68": [3.27, 6.88, 1.03], "O69": [7.48, 7.42, 8.43], "O70": [3.48, 5.99, 5.83], "O72": [3.74, 10.13, 2.52], "Ti73": [6.69, 10.1, 0.91], "Ti75": [4.62, 4.82, 2.63], "Ti78": [10.31, 7.12, 4.92], "Ti81": [7.1, 7.27, 10.54], "Ti83": [10.44, 8.72, 2.16], "Ti85": [5.83, 6.46, 8.01], "Ti92": [4.16, 8.29, 0.27], "Ti97": [9.14, 6.85, 7.89], "Ti102": [10.94, 5.88, 10.64]}}]}